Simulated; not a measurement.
{"formula": "WPd5Ag2", "space_group": "I4/mmm", "property": "plasma frequency and Fermi velocity", "method": {"name": "r²SCAN", "program": "The DFT code and BoltzTraP2 26.3.1", "known_error": "In our tests on 28 metals, its plasma frequencies missed the measured ones by 13% in the median and were mostly too high, most of all in the magnets Fe and FeSn, at 1.7 and 2.6 times the measured."}, "notes": ["BoltzTraP2 interpolated the bands from 161 irreducible k-points. The sums over the Fermi surface are at 300 K, without spin–orbit coupling. The plasma frequency is Drude's, unscreened. All electrons are taken to have one mean free path λ, which isn't calculated. Correlations that make electrons heavier are left out."], "values": {"plasma_frequency_eV": 3.4, "rms_fermi_velocity_1e5_m_per_s": 2.93, "resistivity_times_mean_free_path_1e-16_ohm_m2": 14.4, "lowest_plasma_frequency_eV": 2.51, "highest_plasma_frequency_eV": 3.77, "resistivity_times_mean_free_path_along_best_axis_1e-16_ohm_m2": 12.7, "resistivity_times_mean_free_path_along_worst_axis_1e-16_ohm_m2": 19.6}, "structure": {"cell": {"a": 3.965, "c": 15.748}, "sites": [["W", "2a", 0, 0, 0], ["Pd", "2b", 0, 0, 0.5], ["Pd", "8g", 0, 0.5, 0.1166], ["Ag", "4e", 0, 0, 0.2534]], "relaxed_in": "r²SCAN", "starting_structure": "a calculated one from the Alexandria database"}, "ground_state": {"method": "r²SCAN", "program": "dft", "energy_above_hull_meV_per_atom": 46, "magnetic_order": "none"}, "notes_on_the_results": {"notes": ["The plasma frequency is 3.77 eV in the ab plane and 2.51 along c, with a root mean square of 3.40. On their own k-mesh, these sums have 0.80 states per eV and atom at the Fermi level.", "The resistivity times λ is 12.7 × 10⁻¹⁶ Ω m² in the ab plane and 19.6 along c, with a harmonic mean of 14.4."]}, "run_times": {"this_property": ["r²SCAN single point with band energies, 2 runs (8 atoms, 400 k-points): 14 s (bands at 65 k-points) and 20 s (bands at 161 k-points) on 4 vCPUs (AMD EPYC).", "r²SCAN single point with band energies (8 atoms, 400 k-points, bands at 320 k-points): 13 s on 16 vCPUs (AMD EPYC).", "BoltzTraP2, band interpolation and Boltzmann transport, 2 runs (8 atoms, 7 bands): 4 s (65 irreducible k-points) and 5 s (161 irreducible k-points) on 4 vCPUs (Intel Xeon).", "Together these used 6.3 vCPU-minutes."]}}